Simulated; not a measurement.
{"formula": "MgCdTe2", "space_group": "P-4m2", "property": "point defect", "of": {"defect": "Li on Cd's site"}, "method": {"name": "r²SCAN+rVV10 supercell at one k-point, searched from several starting structures in PBEsol, corrected for its size, and set against HSE06's band edges", "program": "VASP 6.6.1, with our DFT code for the band edges and the permittivity, and pydefect 0.10.1 for the correction", "known_error": "Twenty-four acceptors' levels were 0.26 eV from measured ones on average, and mostly too deep, and localised holes were up to 0.8 eV too deep; formation energies were 0.5 eV off for Schottky and Frenkel pairs, nearly all in halides, and a like calculation of neutral oxygen vacancies was 0.8 eV off."}, "notes": ["Charges from +1 to −1 were calculated, in a supercell of 48 atoms whose images lie 12.1 Å apart. There, at one mean-value k-point, away from Γ, VASP relaxed ten defect structures with PBEsol, and then, with r²SCAN+rVV10, the best at each charge that the defect held. A relaxation stops, often at its first step in the second functional, once it is predicted to gain under 4 meV more in the first or 8 meV in the second, and that gain is counted. One that runs out of steps may have up to 50 meV left. The size correction (after Kumagai and Oba) uses a static permittivity of 8.6 to 8.7 by axis.", "Only the nearest neighbours are listed, so longer bonds may be left out.", "The remaining notes are on the crystal's structure and ground state.", "The gap in r²SCAN+rVV10 is typically 20 to 30% too narrow, by our tests.", "With spin–orbit coupling a gap in r²SCAN+rVV10 is usually too narrow, so it needn't be nearer the real one than the gap without."], "caution": "Some of these results are doubtful; see the notes after them.", "structure": {"cell": {"a": 4.589, "c": 6.454}, "sites": [["Mg", "1a", 0, 0, 0], ["Cd", "1c", 0.5, 0.5, 0.5], ["Te", "2g", 0, 0.5, 0.2445]], "relaxed_in": "r²SCAN+rVV10", "starting_structure": "a calculated one from the Materials Project"}, "values": {"host_band_gap_eV": 2.37, "stable_charges": [0, -1], "further_charges_may_be_stable": true, "transition_levels": [{"charges": "0/-1", "above_valence_band_eV": 0.36, "below_conduction_band_eV": 2.01, "kind": "hole localised at the defect"}], "formation_energy_with_fermi_level_at_valence_band_top_eV": {"+1": 1.13, "0": 1.04, "-1": 1.4}, "formation_energy_with_fermi_level_in_mid_gap_eV": 0.22, "growth_for_these_energies": {"favours_the_defect": "most", "chemical_potentials_from_elements_at_0_K_eV": {"Li": -1.72, "Cd": -0.94}, "in_equilibrium_with": ["solid CdTe from the Materials Project", "solid MgTe from the Materials Project", "solid Li₂Te from the Materials Project", "solid MgTe₂ from the Materials Project"]}, "unpaired_electrons": {"0": 1, "-1": 0}, "capture_of_a_carrier": {"charge_before": 0, "captures": "electron", "zero_phonon_line_eV": 2.01, "relaxation_energy_eV": 0.5, "mean_phonon_energy_meV": 21, "huang_rhys_factor": 23.6, "classical_barrier_to_nonradiative_capture_eV": 1.14, "emission_peak_if_radiative_eV": 1.51, "emission_width_at_300_K_eV": 0.39}}, "ground_state": {"method": "r²SCAN+rVV10", "program": "our DFT code", "energy_above_hull_meV_per_atom": 3, "magnetic_order": "none"}, "notes_on_the_results": {"notes": ["Aligned by the mean electrostatic potential, HSE06's valence-band top lies 0.25 eV below r²SCAN+rVV10's, and its conduction-band bottom 0.12 eV above r²SCAN+rVV10's, whose gap is 2.00 eV with the supercell's settings. These values leave out spin–orbit coupling, which narrows the ground state's gap by 0.25 eV. Unless it is said below, a deep level stays put while those edges move, so its depth changes by that edge's shift.", "At the level (0/−1) the hole is localised on a single Te (one with 1 Cd, 1 Li and 2 Mg neighbours). Its energy is taken from the orbital that it empties, in the distorted cell with that orbital filled, since r²SCAN would spread it out, and moves with the valence-band top from r²SCAN to HSE06. It isn't known whether the defect can turn positive, since no starting structure put a second hole into the first one's distortion.", "At a charge of −1, it has 4 Te at 2.75 Å, where Cd had 4 Te at 2.83 Å. At a charge of 0 the defect has the localised hole. 63% of its orbital is on one Te. The Te's 2 bonds to Mg, of 2.75 Å, lengthen by 0.08 Å, its bond to Li, of 2.75 Å, lengthens by 0.56 Å, and its bond to Cd, of 2.79 Å, lengthens by 0.08 Å. The Te moves 0.41 Å relative to those neighbours.", "At a charge of +1 it or the atoms near it can rearrange, but the best such structure that was found misses being stable by 0.09 eV where it comes nearest: it has 4 Te at 2.62 to 2.80 Å, where Cd had 4 Te at 2.83 Å, and lies 0.6 Å off the site, and 2 Te atoms have moved 0.9 Å off their sites, and two Te have formed a bond of 2.84 Å.", "These energies put the crystal 3 meV per atom above its competing phases of other formulas, which is within the functional's error, so it is taken as level with them, which narrows the chemical potentials' range or fixes them.", "At a charge of 0 the defect can capture an electron from the conduction-band bottom, which frees 2.01 eV. The atoms then move, by 5.3 amu^½ Å in mass-weighted distance, and give 0.50 eV to phonons, so the emission peaks at 1.51 eV. Of that relaxation, 0.09 eV is the correction for the cell's size, mostly for the ions' polarisation beyond it. The motion and its forces are only those within the cell. By the forces that set off that motion, the phonons' mean energy is 21 meV, and so the Huang–Rhys factor is 24. That makes the band 0.24 eV wide at half its height in the cold, and 0.39 eV at 300 K. The two states' parabolas cross 1.1 eV up, which is the classical barrier to capture without light. Any error in HSE06's gap passes into these energies. Stiff modes rule the phonons' mean energy, so the Huang–Rhys factor is a lower bound. In our tests in GaN, this method's emission peaks were 0.15 to 0.9 eV too low.", "With the Fermi level less than 0.96 eV below the conduction-band bottom its energy is below zero, so it would form until it had pushed the Fermi level back."]}, "run_times": {"this_property": ["Our DFT code, r²SCAN single point, 2 runs (4 atoms): 6 s (64 k-points) and 6 s (256 k-points) on 4 vCPUs (AMD EPYC).", "Our DFT code, r²SCAN single point with band energies, 3 runs (4 atoms): from 4 s (245 k-points, bands at 4 k-points) to 9 s (64 k-points, bands at 66 k-points) on 4 vCPUs, summing to 19 s.", "Our DFT code, HSE06 single point with band energies (4 atoms, 64 k-points, bands at 1 k-point): 11 s on 16 vCPUs (AMD EPYC).", "Our DFT code, r²SCAN DFPT Γ-point phonons, permittivity and Born charges with their ground state (4 atoms, 108 k-points, further k-points of its own for the field's response): 1.9 min on 4 vCPUs (Intel Xeon Platinum 8259CL).", "pydefect, finite-size charge corrections, 12 runs: 2 to 3 s each on 4 vCPUs (Intel Xeon), summing to 25 s.", "Its runs, timed or not, include those on the perfect crystal, and any on an element, but not those behind its hull of competing phases."]}}